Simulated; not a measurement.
{"formula": "Sc6PS2", "space_group": "C2/m", "property": "a calculation that gave no result", "of": {"calculation": "the spins' linear response", "settings": {"transition": "Néel", "functional": "r2SCAN"}}, "method": {"name": "the spins' linear response, for the crystal as relaxed in r²SCAN", "program": "dft"}, "notes": ["The remaining notes are on the crystal's structure and ground state.", "r²SCAN can give a metal moments that are too large, or that the real one lacks, and can choose the wrong order."], "structure": {"cell": {"a": 13.088, "b": 3.565, "c": 8.45, "beta": 104.98}, "sites": [["Sc", "4i", 0.0223, 0, 0.3109], ["Sc", "4i", 0.3115, 0, 0.3559], ["Sc", "4i", 0.3567, 0, 0.9768], ["P", "2a", 0, 0, 0], ["S", "4i", 0.3324, 0, 0.6646]], "relaxed_in": "r²SCAN", "starting_structure": "a calculated one from the Alexandria database"}, "ground_state": {"method": "r²SCAN", "program": "dft", "energy_above_hull_meV_per_atom": 73, "magnetic_order": "antiferromagnetic"}, "notes_on_the_results": {"notes": ["The calculation in r²SCAN gave no ordering temperature. The response couldn't be completed, as happens where a moment dies on the finer mesh or the state is unstable, so there are no values."]}, "run_times": {"this_calculation": ["r²SCAN single point (9 atoms, 96 k-points, spin-polarised, light settings): 30 s on 4 vCPUs (AMD EPYC).", "r²SCAN single point with exchange couplings, stopped by an error (9 atoms, 480 k-points, spin-polarised): 6.8 min on 16 vCPUs (AMD EPYC).", "Together these used 1.8 vCPU-hours."]}}